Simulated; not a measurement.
{"formula": "CsOsH2Br8", "space_group": "P-1", "property": "lattice thermal conductivity", "of": {"temperature_K": 300}, "method": {"name": "the phonons' Boltzmann equation with three-phonon, four-phonon and isotope scattering but none by spins, and wave-like tunnelling between branches, on forces from r²SCAN+rVV10", "program": "The DFT code, phono3py 4.13 and FourPhonon 1.3, with our own scripts for the force constants", "known_error": "In our tests near 300 K, some in PBEsol, crystals that were too anharmonic for this method or had imaginary modes came out at 0.3 to 4 times the measured value."}, "notes": ["The crystal is taken as perfectly ordered, and any mixing of its elements on one kind of site, as in a solid solution, would usually lower the conductivity, and greatly if their masses differ widely.", "The forces are those of the antiferromagnetic state that was calculated, at 0 K. Heat that the spins carry is left out, and so is their scattering of phonons. That scattering would lower the lattice's part, above all where the spins are disordered. In our test at 300 K, MnF₂, MnO and MnTe, and NiO and Fe₂O₃ with a U, came out at 0.7 to 1.4 times their measured conductivities, but Cr₂O₃ at 3.4 times.", "An element's sites are numbered in the order in which the structure lists them.", "Wavevectors q are in the reciprocal axes of the conventional cell.", "The values leave out spin–orbit coupling.", "The remaining notes are on the crystal's structure and ground state.", "Without a U, the gap in r²SCAN+rVV10 of a compound with moments on an open d shell can be several times too narrow.", "With spin–orbit coupling a gap in r²SCAN+rVV10 is usually too narrow, so it needn't be nearer the real one than the gap without.", "The magnetic orders were compared without spin–orbit coupling, which is strong on Os, and can change which is lowest.", "r²SCAN+rVV10 can choose the wrong magnetic order, or give one to a crystal that really has none."], "caution": "Some of these results are doubtful; see the notes after them.", "structure": {"cell": {"a": 6.557, "b": 6.576, "c": 9.179, "alpha": 77.98, "beta": 83.99, "gamma": 60.37}, "sites": [["Cs", "1a", 0, 0, 0], ["Os", "1g", 0, 0.5, 0.5], ["H", "2i", 0.3316, 0.3906, 0.1484], ["Br", "2i", -0.0011, 0.7682, 0.649], ["Br", "2i", 0.3046, 0.155, 0.6617], ["Br", "2i", 0.3146, 0.5417, 0.3404], ["Br", "2i", 0.3405, 0.3288, 0.0012]], "relaxed_in": "r²SCAN+rVV10", "starting_structure": "a calculated one from the Alexandria database"}, "values": {"conductivity_W_per_m_K": null}, "ground_state": {"method": "r²SCAN+rVV10", "program": "dft", "energy_above_hull_meV_per_atom": 4, "magnetic_order": "antiferromagnetic"}, "notes_on_the_results": {"notes": ["The conductivity isn't settled, since the calculation gives its phonons a mean width of 10.9% of their frequencies, which is too wide for the method, whose limit is 8%. That width may be the method's error, since the crystal has stiff bonds, with phonons up to 2029 cm⁻¹, and where such bonds swing, as in a molecular ion, this method can overstate four-phonon scattering. Without four-phonon scattering, whose calculated rates are unsure once they are so high, the mean width would be 3.7%. The fitted force constants give no imaginary phonon.", "The solution itself came to 0.52 W/(m K), as a mean over directions. That and the figures below may be far off, and count as no values. In our tests, crystals that were too anharmonic mostly came out at 0.4 to 0.9 times their measured conductivities, but CuI at 4 times. The force constants were fitted to the forces in 70 randomly displaced supercells, with Born charges found by perturbation theory with PBEsol+U, on the crystal as relaxed in that, with a U of 2.5 eV on Os.", "By direction, the solution came to 0.35 W/(m K) along a, 0.43 along b and 0.89 along c, and its principal values are 0.29, 0.34 and 0.92. The lowest lies 28° from the normal to a and c.", "The heat capacity is 1.30 MJ/(m³ K). In displacements as large as classical thermal motion's, the cubic forces are 23% of the harmonic ones. The strongest bonds set that figure, which says little of a loosely held atom. Over all the modes, most of which carry little heat, the phonons' widths are on average 10.9% of their frequencies, and would be 3.7% without four-phonon scattering. Four-phonon collisions make 21% of the scattering of those that carry the heat.", "Half of the heat is carried by phonons below 22 cm⁻¹, and nine tenths below 73, in a spectrum that reaches 2029 and whose widest gap runs from 518 to 1955. Half is carried by free paths of over 5.9 nm, in modes that hold 1.5% of the heat capacity. Half is carried by phonons that are faster than 1.1 km/s, and half by those that live longer than 5.1 ps. These medians follow whichever modes still carry the heat, so more scattering can raise them. Those figures are of the mean over directions. In the worst one, half of the heat is carried by modes that hold 0.89% of the heat capacity, and the carriers' velocities have a median component that way of 0.73 km/s, and their lifetimes a median of 5.5 ps. In the best, those are 0.89%, 0.88 km/s and 4.8 ps.", "By frequency, in steps of 25 cm⁻¹ from zero, the shares of the heat are 57, 26, 7, 3, 1, 0, 0, 0 and 3%, with 2% above 225. By branch, counted from the lowest at each wavevector, the first 6 carry 23, 25, 25, 4, 3 and 2%, and the other 30 together 18%.", "These are the 8 modes with the largest shares of the heat on this mesh of 847 wavevectors, each with its number of equivalent wavevectors, its frequency, speed and lifetime, and their joint share: branch 3 at q = (0, 0, 1/7), ×2, 14 cm⁻¹, 2.6 km/s, 14 ps, 2.0%; branch 3 at q = (0, 1/11, 0), ×2, 11 cm⁻¹, 2.0 km/s, 19 ps, 1.5%; branch 3 at q = (1/11, 1/11, 0), ×2, 11 cm⁻¹, 2.0 km/s, 18 ps, 1.5%; branch 3 at q = (1/11, 0, 0), ×2, 11 cm⁻¹, 1.9 km/s, 19 ps, 1.4%; branch 1 at q = (0, 0, 1/7), ×2, 6 cm⁻¹, 1.1 km/s, 46 ps, 1.2%; branch 3 at q = (0, 1/11, 1/7), ×2, 15 cm⁻¹, 2.4 km/s, 10 ps, 1.1%; branch 3 at q = (1/11, 1/11, 1/7), ×2, 15 cm⁻¹, 2.4 km/s, 10 ps, 1.1%; branch 3 at q = (1/11, 0, −1/7), ×2, 16 cm⁻¹, 2.2 km/s, 12 ps, 1.0%. The modes nearest Γ also stand for the longer waves that the mesh misses, so their shares, and those of the lowest frequencies, depend on the mesh. The four-phonon rates are sampled at random, so the lifetime and share of a mode that is scattered mostly that way can be far off.", "It would be 17% higher without four-phonon scattering, the same with one isotope of each element, and the same by relaxation times. Tunnelling between modes gives 49% of it, or 0.25 W/(m K), which is left out of the shares of the heat above. Our own correction for the longest sound waves, which phono3py's mesh samples poorly, gives 5% of the conductivity. In grains of 100 nm, whose walls scatter every phonon, it is 0.49 W/(m K), or 94% as much. That includes 0.25 W/(m K) of tunnelling, which was calculated again with the walls' scattering added to the modes' widths. Of the heat in those grains, tunnelling aside, half is carried below 24 cm⁻¹ and nine tenths below 77, and the lowest three branches carry 70%. With tunnelling, the conductivity within such a grain is 0.32 W/(m K) along a, 0.40 along b and 0.85 along c. Tunnelling isn't calculated again for the mean values without four-phonon scattering and with one isotope of each element, but is held at 0.25 W/(m K).", "By the fitted force constants, the lowest optical mode at Γ is 31 cm⁻¹, with 52% of its kinetic energy on Br (33% on Br4) and 40% on Cs; and the lowest mode of the waves that double the cell, at q = (0, 0, 1/2), is 17 cm⁻¹, with 70% of its kinetic energy on Br (26% on Br1 and 22% on Br2) and 30% on Os. Under 40 cm⁻¹ the fit can be off by tens of cm⁻¹, and can hide a weak instability. A mode can be low because its atoms are heavy, so these shares needn't show which atom is held most loosely.", "At 300 K its phonons are strongly damped. Heat then also shifts their frequencies, which is left out, and can change the value by a third or more. The widths and the four-phonon share may be too high, and the conductivity too low, since the crystal has stiff bonds, with phonons up to 2029 cm⁻¹, and where such bonds swing, as in a molecular ion, this method can overstate four-phonon scattering. Hydrogen's zero-point motion is large, and its effect on the force constants is left out. In our test, r²SCAN gave LiH 1.5 times its measured conductivity, and NaH 3 times a pressed pellet's.", "A separate calculation of its harmonic spectrum, by frozen waves, found no imaginary mode at its own wavevectors."]}, "run_times": {"this_property": ["Drawing of randomly displaced supercells: 1 s on 4 vCPUs (AMD EPYC).", "r²SCAN+rVV10 single point, 74 runs (spin-polarised): from 12 s (72 atoms, 4 k-points) to 1.8 min (96 atoms, 4 k-points) on 16 vCPUs, summing to 56 min.", "PBEsol+U single point, 3 runs (24 atoms, spin-polarised): from 4 s (18 k-points) to 61 s (72 k-points) on 16 vCPUs, summing to 78 s.", "PBEsol+U relaxation (24 atoms, 36 k-points, spin-polarised, 8 steps): 14 s on 16 vCPUs (AMD EPYC).", "PBEsol+U single point with band energies, 2 runs (24 atoms, 72 k-points, spin-polarised): 13 s (bands at 23 k-points) and 59 s (bands at 101 k-points) on 16 vCPUs.", "PBEsol+U DFPT permittivity and Born charges with their ground state (24 atoms, 72 k-points, further k-points of its own for the field's response, spin-polarised): 3.1 min on 16 vCPUs (Intel Xeon).", "phono3py and FourPhonon, phonon Boltzmann transport with three-phonon scattering and randomly sampled four-phonon processes, after a fit of force constants to given forces (12 atoms, 847 three-phonon q-points): 9.7 min on 16 vCPUs (AMD EPYC).", "Together these used 19 vCPU-hours."]}}